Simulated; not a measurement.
{"formula": "BaSnSb2", "space_group": "I4/mcm", "property": "surface energy and work function", "of": {"face": "(1 1 0)", "termination": "half a plane of Ba, with Sb at 0.80 Å beneath it as cut"}, "method": {"name": "r²SCAN+rVV10 on a slab", "program": "dft", "known_error": "In our r²SCAN tests, work functions were 0.2 eV too low on average and up to 0.7 (37 faces of 16 crystals), and five elements' mean surface energies within 21% of measurement; compounds' are untested."}, "notes": ["The surface stress is rough: in our test on one face of a metal, it went from 0.8 to 1.9 N/m with the mesh and the thickness.", "The cut leaves half of one plane on each side, and a face that ends in a whole plane can have very different values.", "The cut breaks 17.9 Ba–Sb (3.62 Å) and 4.5 Ba–Ba (3.74 Å) bonds per nm², for the two new faces together.", "The slab is bare and stoichiometric. A learned potential (PET-OMat) chose its cut and starting positions, from which r²SCAN+rVV10 relaxed it. A reconstruction may have been missed, and no other thickness was tried.", "The values leave out spin–orbit coupling."], "structure": {"cell": {"a": 8.455, "c": 7.487}, "sites": [["Ba", "4a", 0, 0, 0.25], ["Sn", "4b", 0, 0.5, 0.25], ["Sb", "8h", 0.1828, 0.6828, 0]], "relaxed_in": "r²SCAN+rVV10", "starting_structure": "a calculated one from the Alexandria database", "slab": {"atoms": 48, "thickness_A": 17.9, "surface_cell": {"a": 7.49, "b": 11.96, "gamma": 90.0}}}, "values": {"surface_energy_J_per_m2": 0.6, "work_function_eV": 2.47, "tensile_surface_stress_averaged_over_directions_N_per_m": -0.1, "outer_atoms_move_out_from_slab_middle_A": {"Ba": -0.5}}, "ground_state": {"method": "r²SCAN+rVV10", "program": "dft", "energy_above_hull_meV_per_atom": 7, "magnetic_order": "none"}, "run_times": {"this_property": ["The learned potential PET-OMat, first guess at the structure, which DFT may not use (8 atoms): 6 s on 4 vCPUs (Intel Xeon).", "The learned potential PET-OMat, screening and relaxations of candidate slabs, 3 runs (at most 112 atoms): from 57 s (1 face) to 5.9 min (12 faces) on 16 vCPUs (AMD EPYC), summing to 8.2 min.", "r²SCAN+rVV10 relaxation in a fixed cell (24 atoms, 25 k-points, cell with vacuum, 4 steps): 58 s on 4 vCPUs (AMD EPYC).", "r²SCAN+rVV10 relaxation in a fixed cell (48 atoms, 20 k-points, cell with vacuum, 4 steps): 6 s on one H100 GPU.", "r²SCAN+rVV10 relaxation in a fixed cell (24 atoms, 36 k-points, cell with vacuum, 6 steps): 75 s on 16 vCPUs (AMD EPYC).", "r²SCAN+rVV10 single point, 3 runs: from 73 s (8 atoms, 768 k-points) to 2.7 min (24 atoms, 56 k-points, cell with vacuum) on 4 vCPUs (Intel Xeon), summing to 5.9 min.", "r²SCAN+rVV10 single point, 3 runs: from 34 s (16 atoms, 440 k-points) to 78 s (48 atoms, 40 k-points, cell with vacuum) on 16 vCPUs, summing to 3.0 min.", "Together these used 3.8 vCPU-hours and 6 s of an H100.", "These runs were for 3 cuts of its faces together."]}}